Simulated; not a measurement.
{"formula": "La12MgAl3", "space_group": "P4/mmm", "property": "electric field gradients and quadrupole couplings", "method": {"name": "r²SCAN", "program": "dft", "known_error": "In our tests on 74 crystals, 83 quadrupole couplings of various elements lay typically 10% from the measured ones, and within 25% four times in five, though small ones can be far off."}, "notes": ["The gradients are for atoms at rest. Vzz is the tensor's principal value of largest size. A coupling is the size of eQVzz/h, for the isotope's tabulated quadrupole moment Q (Stone, IAEA, INDC(NDS)-0833, 2021). A site's number counts its element's sites in the structure's order."], "caution": "Some of these results are doubtful; see the notes after them.", "structure": {"cell": {"a": 5.03, "c": 20.042}, "sites": [["La", "1a", 0, 0, 0], ["La", "1b", 0, 0, 0.5], ["La", "2g", 0, 0, 0.2522], ["La", "4i", 0, 0.5, 0.1312], ["La", "4i", 0, 0.5, 0.3766], ["Mg", "1c", 0.5, 0.5, 0], ["Al", "1d", 0.5, 0.5, 0.5], ["Al", "2h", 0.5, 0.5, 0.2522]], "relaxed_in": "r²SCAN", "starting_structure": "a calculated one from the Alexandria database"}, "values": {"sites": {"La1": {"Vzz_1e21_V_per_m2": 11.3, "asymmetry": 0.0, "isotope": "139La", "quadrupole_coupling_size_MHz": 56.3, "highest_NQR_line_MHz": 12.1}, "La2": {"Vzz_1e21_V_per_m2": 15.2, "asymmetry": 0.0, "isotope": "139La", "quadrupole_coupling_size_MHz": 75.6, "highest_NQR_line_MHz": 16.2}, "La3": {"Vzz_1e21_V_per_m2": 15.2, "asymmetry": 0.0, "isotope": "139La", "quadrupole_coupling_size_MHz": 75.5, "highest_NQR_line_MHz": 16.2}, "La4": {"Vzz_1e21_V_per_m2": 13.7, "asymmetry": 0.05, "isotope": "139La", "quadrupole_coupling_size_MHz": 68.1, "highest_NQR_line_MHz": 14.6}, "La5": {"Vzz_1e21_V_per_m2": 16.7, "asymmetry": 0.02, "isotope": "139La", "quadrupole_coupling_size_MHz": 83.3, "highest_NQR_line_MHz": 17.9}, "Mg": {"Vzz_1e21_V_per_m2": 0.08, "asymmetry": 0.0, "isotope": "25Mg", "quadrupole_coupling_size_MHz": 0.372, "highest_NQR_line_MHz": 0.112}, "Al1": {"Vzz_1e21_V_per_m2": -0.19, "asymmetry": 0.0, "Vzz_axis": "along c", "isotope": "27Al", "quadrupole_coupling_size_MHz": 0.664, "highest_NQR_line_MHz": 0.199}, "Al2": {"Vzz_1e21_V_per_m2": -0.13, "asymmetry": 0.0, "Vzz_axis": "along c", "isotope": "27Al", "quadrupole_coupling_size_MHz": 0.454, "highest_NQR_line_MHz": 0.136}}}, "ground_state": {"method": "r²SCAN", "program": "dft", "energy_above_hull_meV_per_atom": 40, "magnetic_order": "none"}, "notes_on_the_results": {"notes": ["At Al2, a coarser mesh of k-points changes the gradient by 6%.", "By Löwdin's projections, Al1's p orbital along the axis of Vzz holds 0.77 electrons, and the two across it 0.76 each on average; Al2's p orbital along the axis of Vzz holds 0.76 electrons, and the two across it 0.74 each on average. These counts move charge from anions to cations, so they compare only between sites with like neighbours, and to about 0.03 electron. In our tests an imbalance of under 0.2 electron followed the gradient poorly.", "At La1, La2, La3, La4, La5 and Mg, a coarser mesh of k-points may change the gradient by up to a quarter, or by 0.04 × 10²¹ V/m² where it is small."]}, "run_times": {"this_property": ["r²SCAN single point with electric field gradients, 2 runs (16 atoms): 10 s (196 k-points) and 14 s (392 k-points) on 16 vCPUs (AMD EPYC).", "r²SCAN single point (16 atoms, 484 k-points, spin-polarised): 3.0 min on 16 vCPUs (AMD EPYC).", "Together these used 54 vCPU-minutes."]}}